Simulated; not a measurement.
{"formula": "Cu2CdGeSe3S", "space_group": "Cm", "property": "point defect", "of": {"defect": "Ho on Cd's site"}, "method": {"name": "r²SCAN supercell at one k-point, searched from several starting structures in PBEsol, corrected for its size, and set against HSE06's band edges, with the 4f electrons of Ho held in the core, as many as Ho³⁺ has", "program": "VASP 6.6.1, with our DFT code for the band edges and the permittivity, and pydefect 0.10.1 for the correction", "known_error": "This sort of defect wasn't checked systematically, but donors' levels deeper than 0.1 eV were 0.4 eV from measured ones on average, and anion vacancies' 0.6 eV; any level at which the 4f shell of Ho gains or loses an electron is missing, and so is any charge that needs one; formation energies were 0.5 eV off for Schottky and Frenkel pairs, nearly all in halides, and a like calculation of neutral oxygen vacancies was 0.8 eV off."}, "notes": ["Only the nearest neighbours are listed, so longer bonds may be left out.", "The remaining notes are on the crystal's structure and ground state.", "r²SCAN puts Cu's and Ag's filled d levels too high, so such a compound's gap is typically 0.6 to 1.1 eV too narrow, and can close."], "caution": "Some of these results are doubtful; see the notes after them.", "structure": {"cell": {"a": 8.054, "b": 8.074, "c": 6.76, "beta": 126.05}, "sites": [["Cu", "4b", 0, 0.2356, 0], ["Cd", "2a", 0.4869, 0, 0.4781], ["Ge", "2a", 0.9993, 0, 0.4831], ["Se", "2a", 0.6307, 0, 0.2102], ["Se", "4b", 0.1311, 0.2315, 0.757], ["S", "2a", 0.0929, 0, 0.2239]], "relaxed_in": "r²SCAN", "starting_structure": "a calculated one from the Open Quantum Materials Database"}, "values": {"host_band_gap_eV": 1.02, "stable_charges": [1, 0], "transition_levels": [{"charges": "+1/0", "above_valence_band_eV": 1.01, "below_conduction_band_eV": 0.01, "kind": "shallow donor"}], "formation_energy_with_fermi_level_at_valence_band_top_eV": {"+1": 0.79, "0": 1.8, "-1": 3.44}, "formation_energy_with_fermi_level_in_mid_gap_eV": 1.3, "growth_for_these_energies": {"favours_the_defect": "most", "chemical_potentials_from_elements_at_0_K_eV": {"Ho": -4.97, "Cd": -1.05}, "in_equilibrium_with": ["the phases into which the crystal would decompose, in its place", "elemental Ge", "solid CdSe from the Materials Project", "solid GeSe₂ from the Materials Project", "solid Cu₅Ge₂S₇ (structure by analogy)", "solid Cu₅Ge₂Se₇ (structure by analogy)", "solid Ho₃CuGeS₇ from the Materials Project"]}}, "ground_state": {"method": "r²SCAN", "program": "our DFT code", "energy_above_hull_meV_per_atom": 9, "magnetic_order": "none"}, "notes_on_the_results": {"notes": ["Charges from +1 to −1 were calculated, in a supercell of 48 atoms whose images lie 10.5 Å apart. There, at one mean-value k-point, away from Γ, VASP relaxed eleven defect structures with PBEsol, and then, with r²SCAN, the best at each charge that the defect held. A relaxation stops, often at its first step in the second functional, once it is predicted to gain under 4 meV more in the first or 8 meV in the second, and that gain is counted. One that runs out of steps may have up to 50 meV left. The size correction (after Kumagai and Oba) uses a static permittivity of 11.6 to 12.0 by axis, from our DFT code's perturbation theory with r²SCAN. That functional gives this crystal a direct gap of only 0.30 eV, so the permittivity is a rough one, from a coarse k-mesh that avoids the points of high symmetry.", "Aligned by the mean electrostatic potential, HSE06's valence-band top lies 0.56 eV below r²SCAN's, and its conduction-band bottom 0.15 eV above r²SCAN's, whose gap is 0.31 eV with the supercell's settings. Unless it is said below, a deep level stays put while those edges move, so its depth changes by that edge's shift.", "The level (+1/0) is shallow: no deeper state of its electron was found by a search that began in PBEsol, and a hydrogen-like model with a calculated band mass of 0.1 free-electron masses binds it by roughly 0.01 eV. No negative state was found to be stable in the gap (though the crossing (+1/−1) lies only 0.30 eV inside the conduction band).", "At a charge of +1, it has 1 S at 2.60 Å and 3 Se at 2.74 to 2.77 Å, where Cd had 1 S at 2.57 Å and 3 Se at 2.65 Å, and lies 0.3 Å off the site.", "At a charge of −1 it or the atoms near it can rearrange, but the best such structure that was found misses being stable by 0.62 eV where it comes nearest: it has 3 Se at 2.60 to 2.96 Å, 1 S at 2.66 Å and 1 Ge at 2.96 Å, where Cd had 1 S at 2.57 Å and 3 Se at 2.65 Å, and lies 0.8 Å off the site.", "These energies put the crystal 9 meV per atom above its competing phases of other formulas, which is within the functional's error, so it is taken as level with them, which narrows the chemical potentials' range or fixes them.", "The 4f electrons of Ho are held in the core, so any band edge, level or trapping that they would bring is left out. At a charge of −1 the extra electrons spread widely from each of the search's usual starting structures that settled in PBEsol, whose conduction band lies too low. So four distorted starting structures were relaxed again at a k-point where that band lies 0.26 eV higher. The lowest structure that kept those electrons localised was relaxed in r²SCAN at the usual k-point, and kept them there too."]}, "run_times": {"this_property": ["Our DFT code, r²SCAN single point (8 atoms, 60 k-points): 16 s on 4 vCPUs (Intel Xeon Platinum 8175M).", "Our DFT code, HSE06 single point with band energies (8 atoms, 80 k-points, bands at 1 k-point): 80 s on 16 vCPUs (AMD EPYC).", "Our DFT code, r²SCAN single point with band energies (8 atoms, 5×5×5 k-mesh, bands at 4 k-points): 15 s on 4 vCPUs (AMD EPYC).", "Our DFT code, r²SCAN DFPT permittivity and Born charges with their ground state (8 atoms, 48 k-points): 2.5 min on 16 vCPUs (AMD EPYC).", "Our DFT code, r²SCAN DFPT Γ-point phonons with their ground state (8 atoms, 48 k-points): 15 min on 16 vCPUs (AMD EPYC).", "pydefect, finite-size charge corrections, 11 runs: 2 to 3 s each on 4 vCPUs, summing to 24 s.", "Its runs, timed or not, include those on the perfect crystal, and any on an element, but not those behind its hull of competing phases."]}}